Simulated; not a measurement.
{"material": "CuZn(110) on Ta₂O₅(111) (B-type pentoxide structure)", "family": "metal films on oxides and halides", "design": {"metal": "CuZn(110)", "substrate": "Ta2O5(111)"}, "interface": "CuZn(110) on Ta₂O₅(111) (B-type pentoxide structure)", "metal_structure": "caesium chloride", "model": "A clean film on a clean face, at 0 K. It is strained to a common cell with at least six of its atoms to a layer, and never to a smaller one or a multiple of that, even where the two lattices match, so it usually meets the face at many different sites. The work of adhesion is the work to part them, or twice the metal's surface energy if that is less. The contact angle follows from it by the Young–Dupré equation.", "method": "r²SCAN+rVV10 with PAW at 450 eV, in the DFT code. The learned potential PET-MAD searched for the face's reconstruction and the film's placing, and DFT relaxed the lowest that it found, with the ceramic's lower half held and the film's outer layers rigid. There is no dipole correction. Each material's crystal and surface energy, and an insulator's band edges, were calculated once beforehand, and aren't among this design's timed runs.", "check_against_measurements": {"summary": "The work of adhesion was compared with published wetting, mostly read at second hand (Harding 1970, Ogino 1973, Li 1992, Gladkikh 2015, and others). Nearly all is of liquid drops, whose works were divided by 0.78, the median ratio of the liquids' measured tensions to the calculated surface energies. On 46 pairs, changes were 0.73 J/m² off, against 0.84 for predicting none, but changes of substrate alone were no better than predicting none, and Fe, Co and Ni on silica came out about 1 J/m² too low. So the least change is supported only for a change of metal. A single contact angle, fitted to all pairs, does better, at 0.60. Pairs that reacted in the laboratory were left out, though some are allowed here, such as Ti on MgO. The angle was not scored, and the height and the barrier are unchecked. Three pairs that were found later, on Y₂O₃ and BaTiO₃, were missed by 0.4 to 0.6 J/m², and leave those figures nearly as they are. Only 16 of the listed crystals were compared, so the rest are unchecked, as are films of Sb, Bi and compounds.", "properties": {"work of adhesion": {"bar": "missed, with an error in a change of 0.73 J/m² where at most 0.45 was allowed, and 73% of signs right where 80% were needed", "least_change_taken_as_resolved": "0.8 J/m²"}}, "failed": {"a work of adhesion's change between two substrates": "an error in a change of 0.68 J/m², against a bar of 0.45 and 0.60 for predicting no change"}}, "known_limit": "The work to part is the strained film's, while the metal's surface energy is the unstrained one. The contact angle, the cap on the work of adhesion and any interface energy therefore mix the two, and may be biased where the strain changes the film's area by over 5%, as it does in this cell. The size of that bias wasn't calculated.", "warnings": ["There is no Hubbard U, and no spin unless the metal is a magnet, so electrons that pass to the oxide's cations are poorly described.", "The film is perfectly ordered, and none of its elements is let gather at a face. Its contact angle is only formal."], "work_of_adhesion_J_per_m2": 0.61, "work_to_part_J_per_m2": 0.61, "work_to_part_before_sides_relax_J_per_m2": 1.06, "work_to_part_by_PET_MAD_J_per_m2": 0.33, "given_back_as_sides_relax_J_per_m2": {"film": 0.06, "ceramic": 0.38}, "contact_angle_degrees": 128, "metal_surface_energy_J_per_m2": 1.61, "ceramic_surface_energy_mean_of_both_faces_J_per_m2": 1.17, "first_layer_above_highest_ceramic_atom_angstrom": 2.08, "first_layer_to_nearest_ceramic_atom": {"Cu–O": {"least_angstrom": 1.99, "mean_angstrom": 2.93, "film_atoms": 9, "film_atoms_near_the_least": 2, "near_means_within_angstrom": 0.35}, "Cu–Ta": {"least_angstrom": 2.89, "mean_angstrom": 3.63, "film_atoms": 9, "film_atoms_near_the_least": 2, "near_means_within_angstrom": 0.35}, "Zn–O": {"least_angstrom": 1.95, "mean_angstrom": 2.76, "film_atoms": 9, "film_atoms_near_the_least": 2, "near_means_within_angstrom": 0.35}, "Zn–Ta": {"least_angstrom": 2.91, "mean_angstrom": 3.5, "film_atoms": 9, "film_atoms_near_the_least": 3, "near_means_within_angstrom": 0.35}}, "in_the_top_angstrom_of_a_cell_of_the_bare_face": "5 O and 2 Ta", "area_angstrom2": 100.1, "film_principal_strains": [-0.004, -0.0648], "angle_as_laid_between_film_shortest_in_plane_bond_and_face_shortest_repeat_degrees": 19.3, "k_mesh": [4, 2, 1], "electron_barrier_with_HSE06_edges_eV": 1.27, "ceramic_HSE06_gap_on_its_mesh_eV": 4.79, "barrier_range_over_the_middle_atoms_eV": 0.39, "barrier_definition": "The bulk's HSE06 conduction edge, lined up on the electrostatic potential at the slab's middle atoms, less the slab's r²SCAN+rVV10 Fermi level. The range is the span of those atoms' line-ups. That span is between single sites of a thin, relaxed slab, and isn't the mean's error. In 173 test designs the innermost atoms alone moved the mean by at most about 0.25 eV.", "bulk_HSE06_and_r2SCAN_edges_seconds_on_16_CPUs": 100, "crystals": ["Ta₂O₅ is indexed in C2/c, with a = 12.782 Å, b = 4.846 Å, c = 5.512 Å, β = 104.2°, as DFT relaxed it. It started from the Crystallography Open Database's entry 1528678, of Nb2O5, which PET-MAD relaxed first.", "CuZn is indexed in Pm-3m, with a = 2.906 Å, as DFT relaxed it. It started from the Crystallography Open Database's entry 9008814, which PET-MAD relaxed first."], "structure_relaxed_by_PET_MAD": {"cell_angstrom": [[6.835, 0.0, 0.0], [-0.906, 14.651, 0.0], [0.0, 0.0, 29.005]], "elements": ["O", "O", "O", "O", "O", "O", "Ta", "Ta", "O", "O", "Ta", "Ta", "O", "O", "O", "O", "Ta", "Ta", "O", "O", "Ta", "Ta", "O", "O", "O", "O", "O", "O", "O", "O", "O", "O", "O", "O", "Ta", "Ta", "O", "O", "Ta", "Ta", "O", "O", "O", "O", "Ta", "Ta", "O", "O", "Ta", "Ta", "O", "O", "O", "O", "O", "O", "O", "O", "O", "O", "O", "O", "Ta", "Ta", "O", "O", "Ta", "Ta", "O", "O", "O", "O", "Ta", "Ta", "O", "O", "Ta", "Ta", "O", "O", "O", "O", "O", "O", "Zn", "Zn", "Zn", "Zn", "Zn", "Zn", "Zn", "Zn", "Zn", "Cu", "Cu", "Cu", "Cu", "Cu", "Cu", "Cu", "Cu", "Cu", "Zn", "Zn", "Zn", "Zn", "Zn", "Zn", "Zn", "Zn", "Zn", "Cu", "Cu", "Cu", "Cu", "Cu", "Cu", "Cu", "Cu", "Cu", "Zn", "Zn", "Zn", "Zn", "Zn", "Zn", "Zn", "Zn", "Zn", "Cu", "Cu", "Cu", "Cu", "Cu", "Cu", "Cu", "Cu", "Cu", "Zn", "Zn", "Zn", "Zn", "Zn", "Zn", "Zn", "Zn", "Zn", "Cu", "Cu", "Cu", "Cu", "Cu", "Cu", "Cu", "Cu", "Cu"], "positions_angstrom": [[2.643, 1.044, 5.5], [2.19, 8.37, 5.5], [-0.392, 14.304, 5.936], [0.061, 6.979, 5.936], [0.587, 2.85, 6.247], [0.134, 10.175, 6.247], [2.49, 2.67, 6.421], [2.038, 9.995, 6.421], [4.475, 2.781, 6.409], [4.022, 10.106, 6.409], [2.071, 6.576, 6.381], [1.618, 13.901, 6.381], [2.413, 4.797, 5.952], [1.961, 12.122, 5.952], [5.806, 4.953, 7.202], [5.353, 12.278, 7.202], [5.96, 3.128, 7.468], [5.508, 10.454, 7.468], [3.934, 6.97, 7.013], [3.481, 14.296, 7.013], [5.79, 6.835, 7.433], [5.337, 14.161, 7.433], [1.188, 6.394, 7.989], [0.735, 13.72, 7.989], [2.382, 2.05, 8.139], [1.929, 9.376, 8.139], [6.637, 1.28, 8.318], [6.184, 8.605, 8.318], [0.588, 3.772, 9.036], [0.135, 11.097, 9.036], [4.845, 3.111, 9.109], [4.392, 10.436, 9.109], [5.779, 6.126, 9.492], [5.326, 13.452, 9.492], [1.007, 5.528, 9.813], [0.554, 12.854, 9.813], [2.915, 5.445, 9.83], [2.462, 12.77, 9.83], [1.219, 1.891, 9.84], [0.767, 9.217, 9.84], [1.555, 0.135, 10.263], [1.102, 7.46, 10.263], [4.431, 0.711, 10.404], [3.978, 8.036, 10.404], [4.349, 6.274, 10.786], [3.892, 13.599, 10.787], [2.63, 2.686, 10.85], [2.166, 10.011, 10.854], [4.558, 2.648, 10.82], [4.09, 9.98, 10.822], [6.561, 2.091, 11.136], [6.102, 9.416, 11.138], [0.679, 5.04, 11.591], [0.182, 12.358, 11.57], [4.939, 4.393, 11.663], [4.458, 11.717, 11.665], [5.691, 6.87, 12.321], [5.223, 14.2, 12.33], [3.069, 6.16, 12.4], [2.617, 13.52, 12.408], [4.5, 1.788, 12.885], [4.028, 9.134, 12.903], [6.508, 1.277, 13.228], [6.069, 8.626, 13.185], [1.616, 1.2, 13.245], [1.172, 8.546, 13.305], [6.386, 4.996, 13.184], [5.901, 12.334, 13.199], [6.603, 3.209, 13.596], [6.147, 10.538, 13.606], [2.759, 3.614, 14.165], [2.297, 10.974, 14.184], [3.108, 1.776, 14.131], [2.666, 9.138, 14.194], [0.941, 5.623, 14.354], [0.478, 13.003, 14.245], [2.981, 5.568, 14.091], [2.474, 12.944, 14.105], [4.852, 5.287, 14.352], [4.374, 12.657, 14.374], [6.182, 0.861, 14.949], [5.694, 8.168, 14.883], [2.523, 14.696, 14.989], [3.012, 7.334, 14.936], [2.876, 11.898, 17.162], [5.034, 13.502, 17.039], [2.506, 16.873, 17.101], [7.18, 15.23, 17.162], [4.635, 18.456, 16.997], [2.198, 21.691, 16.942], [6.773, 20.087, 16.562], [4.46, 23.34, 16.71], [7.582, 10.292, 16.928], [3.03, 9.487, 17.17], [5.24, 11.068, 17.272], [2.661, 14.341, 17.055], [7.361, 12.73, 17.158], [4.858, 16.004, 16.855], [2.27, 19.305, 17.285], [7.011, 17.706, 17.209], [4.577, 20.872, 17.365], [6.717, 22.501, 17.381], [4.074, 10.316, 19.349], [6.282, 11.936, 19.341], [3.774, 15.24, 19.132], [8.452, 13.579, 19.273], [5.884, 16.81, 19.24], [3.41, 20.125, 19.386], [8.075, 18.449, 19.368], [5.623, 21.719, 19.427], [7.883, 23.325, 19.374], [8.585, 11.11, 19.312], [3.949, 12.779, 19.318], [8.27, 16.023, 19.332], [6.092, 14.376, 19.306], [3.571, 17.687, 19.297], [7.898, 20.876, 19.089], [5.761, 19.272, 19.221], [3.37, 22.568, 18.94], [6.422, 9.491, 19.133], [2.864, 11.895, 21.45], [5.042, 13.523, 21.45], [2.562, 16.778, 21.45], [7.219, 15.15, 21.45], [4.74, 18.406, 21.45], [2.26, 21.662, 21.45], [6.917, 20.034, 21.45], [4.438, 23.29, 21.45], [7.521, 10.267, 21.45], [3.015, 9.453, 21.45], [5.192, 11.081, 21.45], [2.713, 14.337, 21.45], [7.37, 12.709, 21.45], [4.89, 15.964, 21.45], [2.411, 19.22, 21.45], [7.068, 17.592, 21.45], [4.589, 20.848, 21.45], [6.766, 22.476, 21.45], [4.104, 10.267, 23.505], [6.281, 11.895, 23.505], [3.802, 15.15, 23.505], [8.459, 13.523, 23.505], [5.979, 16.778, 23.505], [3.5, 20.034, 23.505], [8.157, 18.406, 23.505], [5.678, 21.662, 23.505], [7.855, 23.29, 23.505], [8.61, 11.081, 23.505], [3.953, 12.709, 23.505], [8.308, 15.964, 23.505], [6.13, 14.336, 23.505], [3.651, 17.592, 23.505], [8.006, 20.848, 23.505], [5.828, 19.22, 23.505], [3.349, 22.476, 23.505], [6.432, 9.453, 23.505]]}, "structure_relaxed_by_DFT": {"cell_angstrom": [[6.835, 0.0, 0.0], [-0.906, 14.651, 0.0], [0.0, 0.0, 29.005]], "elements": ["O", "O", "O", "O", "O", "O", "Ta", "Ta", "O", "O", "Ta", "Ta", "O", "O", "O", "O", "Ta", "Ta", "O", "O", "Ta", "Ta", "O", "O", "O", "O", "O", "O", "O", "O", "O", "O", "O", "O", "Ta", "Ta", "O", "O", "Ta", "Ta", "O", "O", "O", "O", "Ta", "Ta", "O", "O", "Ta", "Ta", "O", "O", "O", "O", "O", "O", "O", "O", "O", "O", "O", "O", "Ta", "Ta", "O", "O", "Ta", "Ta", "O", "O", "O", "O", "Ta", "Ta", "O", "O", "Ta", "Ta", "O", "O", "O", "O", "O", "O", "Zn", "Zn", "Zn", "Zn", "Zn", "Zn", "Zn", "Zn", "Zn", "Cu", "Cu", "Cu", "Cu", "Cu", "Cu", "Cu", "Cu", "Cu", "Zn", "Zn", "Zn", "Zn", "Zn", "Zn", "Zn", "Zn", "Zn", "Cu", "Cu", "Cu", "Cu", "Cu", "Cu", "Cu", "Cu", "Cu", "Zn", "Zn", "Zn", "Zn", "Zn", "Zn", "Zn", "Zn", "Zn", "Cu", "Cu", "Cu", "Cu", "Cu", "Cu", "Cu", "Cu", "Cu", "Zn", "Zn", "Zn", "Zn", "Zn", "Zn", "Zn", "Zn", "Zn", "Cu", "Cu", "Cu", "Cu", "Cu", "Cu", "Cu", "Cu", "Cu"], "positions_angstrom": [[2.643, 1.044, 5.5], [2.19, 8.37, 5.5], [-0.392, 14.304, 5.936], [0.061, 6.979, 5.936], [0.587, 2.85, 6.247], [0.134, 10.175, 6.247], [2.49, 2.67, 6.421], [2.038, 9.995, 6.421], [4.475, 2.781, 6.409], [4.022, 10.106, 6.409], [2.071, 6.576, 6.381], [1.618, 13.901, 6.381], [2.413, 4.797, 5.952], [1.961, 12.122, 5.952], [5.806, 4.953, 7.202], [5.353, 12.278, 7.202], [5.96, 3.128, 7.468], [5.508, 10.454, 7.468], [3.934, 6.97, 7.013], [3.481, 14.296, 7.013], [5.79, 6.835, 7.433], [5.337, 14.161, 7.433], [1.188, 6.394, 7.989], [0.735, 13.72, 7.989], [2.382, 2.05, 8.139], [1.929, 9.376, 8.139], [6.637, 1.28, 8.318], [6.184, 8.605, 8.318], [0.588, 3.772, 9.036], [0.135, 11.097, 9.036], [4.845, 3.111, 9.109], [4.392, 10.436, 9.109], [5.779, 6.126, 9.492], [5.326, 13.452, 9.492], [1.007, 5.528, 9.813], [0.554, 12.854, 9.813], [2.915, 5.445, 9.83], [2.462, 12.77, 9.83], [1.219, 1.891, 9.84], [0.767, 9.217, 9.84], [1.555, 0.135, 10.263], [1.102, 7.46, 10.263], [4.431, 0.711, 10.404], [3.978, 8.036, 10.404], [4.34, 6.277, 10.808], [3.887, 13.605, 10.806], [2.626, 2.688, 10.844], [2.167, 10.016, 10.845], [4.557, 2.65, 10.836], [4.094, 9.977, 10.838], [6.569, 2.097, 11.114], [6.114, 9.424, 11.117], [0.666, 5.042, 11.563], [0.186, 12.364, 11.554], [4.94, 4.395, 11.637], [4.469, 11.721, 11.643], [5.701, 6.88, 12.304], [5.233, 14.208, 12.31], [3.079, 6.171, 12.389], [2.618, 13.53, 12.39], [4.51, 1.817, 12.86], [4.049, 9.162, 12.873], [6.518, 1.291, 13.231], [6.083, 8.628, 13.198], [1.618, 1.197, 13.319], [1.177, 8.557, 13.354], [6.383, 5.013, 13.192], [5.903, 12.344, 13.198], [6.627, 3.218, 13.571], [6.167, 10.549, 13.584], [2.748, 3.622, 14.118], [2.297, 10.982, 14.156], [3.137, 1.795, 14.167], [2.699, 9.153, 14.215], [0.946, 5.666, 14.275], [0.478, 13.032, 14.217], [2.962, 5.569, 14.092], [2.469, 12.941, 14.095], [4.854, 5.282, 14.331], [4.381, 12.652, 14.338], [6.118, 0.885, 14.924], [5.653, 8.172, 14.872], [2.571, 14.673, 14.963], [3.044, 7.332, 14.903], [2.864, 11.891, 17.103], [5.047, 13.507, 17.042], [2.53, 16.857, 17.032], [7.2, 15.193, 17.138], [4.686, 18.455, 16.947], [2.174, 21.68, 16.915], [6.835, 20.07, 16.779], [4.422, 23.34, 16.728], [7.543, 10.294, 16.882], [2.994, 9.484, 17.075], [5.207, 11.081, 17.177], [2.672, 14.315, 16.979], [7.354, 12.711, 17.135], [4.892, 16.003, 16.833], [2.338, 19.291, 17.224], [7.05, 17.651, 17.111], [4.552, 20.875, 17.291], [6.708, 22.52, 17.302], [4.029, 10.346, 19.251], [6.233, 11.955, 19.264], [3.757, 15.26, 19.048], [8.43, 13.618, 19.195], [5.879, 16.834, 19.144], [3.409, 20.134, 19.312], [8.057, 18.484, 19.262], [5.611, 21.742, 19.33], [7.842, 23.383, 19.286], [8.532, 11.151, 19.204], [3.912, 12.803, 19.24], [8.263, 16.066, 19.255], [6.073, 14.402, 19.252], [3.558, 17.71, 19.203], [7.917, 20.937, 19.121], [5.75, 19.296, 19.161], [3.321, 22.574, 18.948], [6.37, 9.512, 19.056], [2.87, 11.887, 21.352], [5.048, 13.515, 21.352], [2.568, 16.77, 21.352], [7.225, 15.143, 21.352], [4.746, 18.398, 21.352], [2.266, 21.654, 21.352], [6.923, 20.026, 21.352], [4.444, 23.282, 21.352], [7.527, 10.259, 21.352], [3.021, 9.445, 21.352], [5.198, 11.073, 21.352], [2.719, 14.329, 21.352], [7.376, 12.701, 21.352], [4.897, 15.956, 21.352], [2.417, 19.212, 21.352], [7.074, 17.584, 21.352], [4.595, 20.84, 21.352], [6.772, 22.468, 21.352], [4.11, 10.259, 23.407], [6.287, 11.887, 23.407], [3.808, 15.143, 23.407], [8.465, 13.515, 23.407], [5.986, 16.77, 23.407], [3.506, 20.026, 23.407], [8.163, 18.398, 23.407], [5.684, 21.654, 23.407], [7.861, 23.282, 23.407], [8.616, 11.073, 23.407], [3.959, 12.701, 23.407], [8.314, 15.956, 23.407], [6.136, 14.329, 23.407], [3.657, 17.584, 23.407], [8.012, 20.84, 23.407], [5.835, 19.212, 23.407], [3.355, 22.468, 23.407], [6.438, 9.445, 23.407]]}, "notes_on_the_results": {"warnings": ["Relaxed from where they part, the two sides would give 0.69 J/m². The work to part is less, since a side lies lower when it's relaxed as it was first made."]}, "run_times": ["search of a film's placings with PET-MAD (156 atoms): 290 s on 16 vCPUs (AMD EPYC).", "r²SCAN+rVV10 relaxation of a slab, 5 runs (72 to 156 atoms): 77 to 791 s each on 16 vCPUs (AMD EPYC, Intel Xeon).", "r²SCAN+rVV10 levels of a slab (156 atoms): 130 s on 16 vCPUs (AMD EPYC)."]}